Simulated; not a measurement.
{"formula": "CaCo4As2", "space_group": "P4_2/mnm", "property": "plasma frequency and Fermi velocity", "method": {"name": "r²SCAN", "program": "The DFT code and BoltzTraP2 26.3.1", "known_error": "In our tests on 28 metals, its plasma frequencies missed the measured ones by 13% in the median and were mostly too high, most of all in the magnets Fe and FeSn, at 1.7 and 2.6 times the measured."}, "notes": ["BoltzTraP2 interpolated the bands from 672 irreducible k-points. The sums over the Fermi surface are at 300 K, without spin–orbit coupling. The plasma frequency is Drude's, unscreened. All electrons are taken to have one mean free path λ, which isn't calculated. Correlations that make electrons heavier are left out.", "These are the figures of the magnetic order that is given, and can change much with that order.", "The remaining notes are on the crystal's structure and ground state.", "r²SCAN puts the magnetic metals Cr, Fe and Co too low in energy beside many of their compounds, so one that has been made can seem unstable, most of all where that element is among its competing phases.", "r²SCAN can give a metal moments that are too large, or that the real one lacks, and can choose the wrong order."], "structure": {"cell": {"a": 7.248, "c": 3.816}, "sites": [["Ca", "2a", 0, 0, 0], ["Co", "8i", 0.1449, 0.5844, 0], ["As", "4f", 0.2829, 0.2829, 0]], "relaxed_in": "r²SCAN", "starting_structure": "a calculated one from the Alexandria database"}, "values": {"plasma_frequency_eV": 3.04, "rms_fermi_velocity_1e5_m_per_s": 2.73, "resistivity_times_mean_free_path_1e-16_ohm_m2": 17.3, "lowest_plasma_frequency_eV": 2.51, "highest_plasma_frequency_eV": 3.89, "resistivity_times_mean_free_path_along_best_axis_1e-16_ohm_m2": 12.5, "resistivity_times_mean_free_path_along_worst_axis_1e-16_ohm_m2": 21.3, "spin_polarisation_of_current_percent": 48}, "ground_state": {"method": "r²SCAN", "program": "dft", "energy_above_hull_meV_per_atom": 99, "magnetic_order": "ferromagnetic"}, "notes_on_the_results": {"notes": ["The plasma frequency is 2.51 eV in the ab plane and 3.89 along c, with a root mean square of 3.04.", "The resistivity times λ is 21.3 × 10⁻¹⁶ Ω m² in the ab plane and 12.5 along c, with a harmonic mean of 17.3.", "The mean plasma frequency is 2.61 eV for the majority spin and 1.56 eV for the minority spin, which add in squares. In these sums the two spins have 0.22 and 0.45 states per eV and atom, with root-mean-square velocities of 4.09 and 1.71 × 10⁵ m/s. With one relaxation time, the current's spin polarisation is 48%, in favour of the majority spin."]}, "run_times": {"this_property": ["r²SCAN single point with band energies, 8 runs (14 atoms, 448 k-points, spin-polarised): from 14 s (bands at 48 k-points) to 90 s (bands at 320 k-points) on 16 vCPUs, summing to 7.9 min.", "BoltzTraP2, band interpolation and Boltzmann transport, 4 runs (14 atoms): from 4 s (16 bands, 48 irreducible k-points) to 7 s (16 bands, 270 irreducible k-points) on 4 vCPUs (AMD EPYC), summing to 20 s.", "Together these used 2.1 vCPU-hours."]}}